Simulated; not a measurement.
{"formula": "(N2)(AsF5)", "space_group": "P1", "property": "refractive index and optical absorption", "method": {"name": "r²SCAN+rVV10 by independent particles, moved to HSE06's gap, without excitons, local fields, phonons or spin–orbit coupling", "program": "dft", "known_error": "In our tests on three crystals of molecules or rare-gas atoms the refractive index was 6 to 9% too high, partly because their relaxed cells are denser than the measured ones."}, "notes": ["The onsets rest on HSE06's gap, which is too narrow in such crystals, and leave out excitons, which lower a real edge and so take back much of that error, or reverse it. In our two tests, that gap lay 0.3 and 0.4 eV above the measured edge of absorption.", "The remaining notes are on the crystal's structure and ground state.", "In a crystal of molecules, the gap in r²SCAN+rVV10 was typically 35 to 45% narrower than by G₀W₀ in our tests."], "caution": "The crystal's structure or ground state is in some doubt; see the notes after the results.", "values": {"refractive_index_at_long_wavelengths": 1.37, "electronic_permittivity": 1.89, "refractive_index_at_589_nm": 1.38, "refractive_index_at_589_nm_by_polarisation": {"at 4° from b": 1.35, "at 44° from a": 1.36, "at 30° from c": 1.43}, "birefringence_at_long_wavelengths": 0.078, "birefringence_at_589_nm": 0.08, "abbe_number": 86, "onset_of_direct_absorption_at_1_per_μm_eV": 8.25, "onset_above_band_gap_eV": 0.32, "onset_of_direct_absorption_at_10_per_μm_eV": 8.54, "direct_absorption_at_589_nm_per_μm": 0, "efficiency_of_an_ideal_solar_cell_0.5_μm_thick_by_direct_absorption_percent": 0.0}, "structure": {"cell": {"a": 4.715, "b": 5.672, "c": 5.028, "alpha": 88.59, "beta": 76.14, "gamma": 88.48}, "sites": [["As", "1a", 0, 0, 0], ["N", "1a", 0.5925, 0.5072, 0.5001], ["N", "1a", 0.7201, 0.4958, 0.6552], ["F", "1a", 0.1477, 0.2579, 1.0475], ["F", "1a", 0.2034, -0.0052, 0.6698], ["F", "1a", 0.1567, 0.744, 0.0714], ["F", "1a", 0.6926, 0.9938, 0.8847], ["F", "1a", 0.7892, 1.0074, 0.3271]], "relaxed_in": "r²SCAN+rVV10", "starting_structure": "a calculated one from the Alexandria database"}, "ground_state": {"method": "r²SCAN+rVV10", "program": "dft", "energy_above_hull_meV_per_atom": 14, "magnetic_order": "none"}, "notes_on_the_results": {"notes": ["Every transition is moved up by 1.67 eV, which makes the least direct gap 8.13 eV, as in HSE06. The band gap in HSE06 is 7.93 eV, and without phonons nothing is absorbed between the two.", "The transition across r²SCAN+rVV10's least direct gap, at Γ, is forbidden or nearly so: its Kane energy 2|p|²/m is under 0.01 eV. The first transition at that point whose mean Kane energy is 1 eV or more lies 0.64 eV higher.", "Some polarisation reaches 1 per μm at 8.21 eV, and at 8.39 eV all of them do, a spread of 0.19 eV. The first polarisation lies at 28° from c and the last at 6° from b, 87° apart.", "Up to 15 eV, the mean ε₂, smoothed by 0.1 eV, has 5 peaks, of which the lowest in energy and the most prominent are 0.76 at 9.3 eV, 2.9 at 11.9 eV, 2.8 at 12.9 eV and 3.7 at 14.3 eV.", "The remaining notes are on the crystal's structure and ground state.", "The crystal's relaxation moved far from the starting structure."]}, "run_times": {"this_property": ["HSE06 single point with band energies (8 atoms, 48 k-points, bands at 6 k-points): 9 s on 16 vCPUs (Intel Xeon).", "r²SCAN+rVV10 single point with independent-particle optics (8 atoms, 140 k-points, 60 bands, k·p interpolation between the k-points): 45 s on 4 vCPUs (Intel Xeon).", "r²SCAN+rVV10 single point with independent-particle optics (8 atoms, 140 k-points, 1 k-point for the optics, 19 empty bands): 34 s on 4 vCPUs (Intel Xeon).", "Together these used 7.7 vCPU-minutes."]}}